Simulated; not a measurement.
{"formula": "PtP2O6F2", "space_group": "P-3", "property": "electronic permittivity and Born charges", "method": {"name": "HSE06 perturbation theory, with the ions held, on the structure from r²SCAN+rVV10", "program": "dft", "known_error": "In our tests of HSE06 on 19 crystals without moments, the electronic permittivity was typically 2% from the measured one, and at worst 35% too low."}, "notes": ["The indices and the reflectance, at normal incidence, hold well below the gap and above the vibrations, and the polarisability is by Clausius and Mossotti's relation. A single permittivity is a mean over directions, and the single index and the reflectance follow from the mean electronic permittivity. The principal indices are listed lowest first, and the birefringence is their spread.", "Tensors have x along a and y in the plane of a and b, and a Born tensor is that of the atom at its site's listed position, with a row for each direction of the field.", "The structure's stability wasn't tested in HSE06.", "The values leave out spin–orbit coupling.", "The remaining notes are on the crystal's structure and ground state.", "In our tests on compounds of Rh, Ir, Pd, Pt or Au with oxygen or a halogen, the gap in r²SCAN+rVV10 was typically 30 to 50% narrower than HSE06's, which may itself be too wide."], "values": {"electronic_permittivity": 3.04, "refractive_index": 1.74, "principal_refractive_indices": [1.596, 1.811, 1.811], "birefringence": 0.215, "reflectance_below_the_gap": 0.073, "electronic_polarisability_Å3_per_formula_unit": 13.1, "electronic_permittivity_tensor": [[3.28, 0, 0], [0, 3.28, 0], [0, 0, 2.55]], "born_charges_e": [{"site": "Pt", "mean": 3.27, "tensor": [[3.82, 0.11, 0], [-0.11, 3.82, 0], [0, 0, 2.16]]}, {"site": "P", "mean": 4.18, "tensor": [[4.54, -1.35, 0], [1.35, 4.54, 0], [0, 0, 3.45]]}, {"site": "O", "mean": -1.6, "tensor": [[-0.96, 0.21, 0.09], [-0.58, -2.89, -0.91], [-0.09, -0.73, -0.95]]}, {"site": "F", "mean": -1.0, "tensor": [[-0.67, 0.13, 0], [-0.13, -0.67, 0], [0, 0, -1.67]]}]}, "structure": {"cell": {"a": 4.797, "c": 6.79}, "sites": [["Pt", "1a", 0, 0, 0], ["P", "2d", "1/3", "2/3", 0.2314], ["O", "6g", 0.0373, 0.3489, 0.1751], ["F", "2d", "1/3", "2/3", 0.4581]], "relaxed_in": "r²SCAN+rVV10", "starting_structure": "a calculated one from the Alexandria database"}, "ground_state": {"method": "r²SCAN+rVV10", "program": "dft", "energy_above_hull_meV_per_atom": 0, "magnetic_order": "none"}, "run_times": {"this_property": ["HSE06 single point (11 atoms, 18 k-points): 9 s on 16 vCPUs (AMD EPYC).", "HSE06 DFPT permittivity and Born charges with their ground state (11 atoms, 18 k-points, further k-points of its own for the field's response): 21 s on 16 vCPUs (AMD EPYC).", "Together these used 8.0 vCPU-minutes."]}}